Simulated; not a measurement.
{"formula": "ThCu2P2", "space_group": "P-3m1", "property": "electric field gradients and quadrupole couplings", "method": {"name": "r²SCAN", "program": "dft", "known_error": "In our tests on 74 crystals, 83 quadrupole couplings of various elements lay typically 10% from the measured ones, and within 25% four times in five, though small ones can be far off."}, "notes": ["The gradients are for atoms at rest. Vzz is the tensor's principal value of largest size. A coupling is the size of eQVzz/h, for the isotope's tabulated quadrupole moment Q (Stone, IAEA, INDC(NDS)-0833, 2021).", "Spin–orbit coupling is left out, which can move the gradients at and beside Th. In our tests it moved some heavy elements' by next to nothing, and Bi's in Bi₂Se₃ by over half.", "We haven't compared a gradient at Th with measurement, so the known error doesn't cover it.", "The remaining notes are on the crystal's structure and ground state.", "A real form can lie above another if it is made at high pressure or temperature. DFT can also misrank two forms, as r²SCAN puts rutile above anatase, and hcp Co above bcc."], "caution": "The crystal's structure or ground state is in some doubt; see the notes after the results.", "structure": {"cell": {"a": 4.008, "c": 6.491}, "sites": [["Th", "1a", 0, 0, 0], ["Cu", "2d", "1/3", "2/3", 0.3642], ["P", "2d", "1/3", "2/3", 0.7312]], "relaxed_in": "r²SCAN", "starting_structure": "a measured one from the Crystallography Open Database"}, "values": {"sites": {"Th": {"Vzz_1e21_V_per_m2": 2.69, "asymmetry": 0.0, "isotope": "229Th", "quadrupole_coupling_size_MHz": 202, "highest_NQR_line_MHz": 60.6}, "Cu": {"Vzz_1e21_V_per_m2": 1.55, "asymmetry": 0.0, "Vzz_axis": "along c (towards a neighbouring P)", "isotope": "63Cu", "quadrupole_coupling_size_MHz": 8.26, "highest_NQR_line_MHz": 4.13}, "P": {"Vzz_1e21_V_per_m2": 0.061, "asymmetry": 0.0}}}, "ground_state": {"method": "r²SCAN", "program": "dft", "energy_above_hull_meV_per_atom": 27, "magnetic_order": "none"}, "notes_on_the_results": {"notes": ["By Löwdin's projections, Cu's d orbitals hold 9.71 electrons, and dxy + dx²−y² − (dxz + dyz)/2 − dz² is +0.03, with z along the axis of Vzz. These counts move charge from anions to cations, so they compare only between sites with like neighbours, and to about 0.03 electron. A positive imbalance makes Vzz more positive, but uneven p orbitals, which aren't counted, often outweigh it.", "The remaining notes are on the crystal's structure and ground state.", "The crystal lies 27 meV per atom above another structure of this formula, one from Alexandria in space group Pnma.", "In r²SCAN, a gap as narrow as this crystal's is often half the real one, or less."]}, "run_times": {"this_property": ["r²SCAN single point with electric field gradients (5 atoms, 450 k-points): 8 s on 4 vCPUs (AMD EPYC).", "r²SCAN single point (5 atoms, 450 k-points): 8 s on 4 vCPUs (AMD EPYC).", "Together these used 64 vCPU-seconds."]}}